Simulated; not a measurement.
{"formula": "Cu3RuS4", "space_group": "I-42m", "property": "electric field gradients and quadrupole couplings", "method": {"name": "r²SCAN", "program": "dft", "known_error": "In our tests on 74 crystals, 83 quadrupole couplings of various elements lay typically 10% from the measured ones, and within 25% four times in five, though small ones can be far off."}, "notes": ["The gradients are for atoms at rest. Vzz is the tensor's principal value of largest size. A coupling is the size of eQVzz/h, for the isotope's tabulated quadrupole moment Q (Stone, IAEA, INDC(NDS)-0833, 2021). A site's number counts its element's sites in the structure's order."], "caution": "Some of these results are doubtful; see the notes after them.", "values": {"sites": {"Cu1": {"Vzz_1e21_V_per_m2": 3.85, "asymmetry": 0.0, "Vzz_axis": "along c", "isotope": "63Cu", "quadrupole_coupling_size_MHz": 20.5, "highest_NQR_line_MHz": 10.2}, "Cu2": {"Vzz_1e21_V_per_m2": -0.51, "asymmetry": 0.0, "Vzz_axis": "along c", "isotope": "63Cu", "quadrupole_coupling_size_MHz": 2.72, "highest_NQR_line_MHz": 1.36}, "Ru": {"Vzz_1e21_V_per_m2": -2.07, "asymmetry": 0.0, "isotope": "101Ru", "quadrupole_coupling_size_MHz": 23.0, "highest_NQR_line_MHz": 6.9}, "S": {"Vzz_1e21_V_per_m2": 5.7, "asymmetry": 0.07, "isotope": "33S", "quadrupole_coupling_size_MHz": 9.56, "highest_NQR_line_MHz": 4.79}}}, "structure": {"cell": {"a": 5.225, "c": 10.31}, "sites": [["Cu", "2a", 0, 0, 0], ["Cu", "4d", 0, 0.5, 0.25], ["Ru", "2b", 0, 0, 0.5], ["S", "8i", 0.2457, 0.2457, 0.3758]], "relaxed_in": "r²SCAN", "starting_structure": "a calculated one from the Open Quantum Materials Database"}, "ground_state": {"method": "r²SCAN", "program": "dft", "energy_above_hull_meV_per_atom": 93, "magnetic_order": "none"}, "notes_on_the_results": {"notes": ["By Löwdin's projections, Cu1's d orbitals hold 9.67 electrons, and dxy + dx²−y² − (dxz + dyz)/2 − dz² is +0.05, with z along the axis of Vzz; Cu2's d orbitals hold 9.67 electrons, and dxy + dx²−y² − (dxz + dyz)/2 − dz² is −0.02, with z along the axis of Vzz. These counts move charge from anions to cations, so they compare only between sites with like neighbours, and to about 0.03 electron. A positive imbalance makes Vzz more positive, but uneven p orbitals, which aren't counted, often outweigh it.", "At Ru and S, a coarser mesh of k-points may change the gradient by up to a quarter, or by 0.04 × 10²¹ V/m² where it is small."]}, "run_times": {"this_property": ["r²SCAN single point with electric field gradients (8 atoms, 3,200 k-points): 10 s on 16 vCPUs (AMD EPYC).", "r²SCAN single point with electric field gradients (8 atoms, 1,600 k-points): 57 s on 4 vCPUs (Intel Xeon).", "r²SCAN single point (8 atoms, 600 k-points): 42 s on 4 vCPUs (Intel Xeon).", "Together these used 9.3 vCPU-minutes."]}}